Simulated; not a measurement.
{"formula": "AgSb2Te3", "space_group": "Immm", "property": "optical response and colour of a metal", "method": {"name": "r²SCAN+rVV10", "program": "dft", "known_error": "In our tests on 21 metals, its reflectance near 633 nm missed the measured one by 4 percentage points in the median, but by 19 to 28 in copper, TiN and AuAl₂, and in an earlier test by 38 in VN."}, "notes": ["The spectrum is that of independent particles, without local fields or spin–orbit coupling. The free electrons' damping isn't calculated, but taken as 0.1 eV. The transitions between bands are smeared by 0.1 eV, and their lifetimes, which would smooth peaks and dips, are left out.", "A reflectance is a flat surface's at normal incidence, and the colour is that of its mirror reflection in daylight. They and ε are means over polarisations. The film is free-standing and has that mean ε, and the sunlight is AM1.5G. The sphere is far smaller than the wavelength, and a value for a range is a mean over photon energy.", "The lowest plasmon is taken as the first energy at which ε₁ rises through zero with an ε₂ under 2, or under 5 if that zero is sharp. The strongest peak of energy loss can lie far higher."], "structure": {"cell": {"a": 4.357, "b": 6.196, "c": 12.819}, "sites": [["Ag", "2a", 0, 0, 0], ["Sb", "4i", 0, 0, 0.3308], ["Te", "2d", 0.5, 0, 0.5], ["Te", "4j", 0.5, 0, 0.1617]], "relaxed_in": "r²SCAN+rVV10", "starting_structure": "a calculated one from the Alexandria database"}, "values": {"unscreened_plasma_energy_of_free_electrons_eV": 5.88, "least_unscreened_plasma_energy_over_polarisations_eV": 3.84, "polarisation_of_plasmon_and_onset": "along b", "lowest_plasmon_eV": 6.35, "interband_onset_eV": null, "reflectance_percent": {"450 nm": 78, "550 nm": 79, "633 nm": 78, "650 nm": 77}, "permittivity_at_633_nm": {"ε1": -24, "ε2": 35}, "interband_ε2": {"0.5 eV": 39, "0.75 eV": 29, "1 eV": 46, "1.25 eV": 61, "1.5 eV": 51, "2 eV": 33, "3 eV": 7.9, "5 eV": 2.8}, "plasmonic_quality_−ε1/ε2_at_633_nm": 0.69, "colour_CIELAB": {"L*": 91, "a*": -1, "b*": 1, "C*": 1}, "sunlight_absorbed_by_an_opaque_piece_percent": 24, "daylight_through_a_10_nm_film_percent": 13, "width_of_hyperbolic_range_eV": 0.28, "absorption_of_a_small_sphere_in_water_um2_per_um3": {"400 to 700 nm": 9.5, "700 to 1350 nm": 2.0}, "mean_interband_ε2_from_800_to_2500_nm": 45}, "ground_state": {"method": "r²SCAN+rVV10", "program": "dft", "energy_above_hull_meV_per_atom": 61, "magnetic_order": "none"}, "notes_on_the_results": {"notes": ["The free electrons' plasma energy is 5.88 eV (4.2 along a, 8.4 along b and 3.8 along c). The plasmon is given for light polarised along b, where the crystal conducts best. With the transitions between bands, the lowest plasmon lies at 6.35 eV, where that polarisation's ε₁ rises through zero and ε₂, with the free electrons' part, is 2.9. With such a loss a zero counts only if its width is under a fifth of its energy, and this one's width is 1.25 eV. By axis, the lowest plasmons are: none under 8 eV (a zero at 0.61 eV is too damped) along a, 6.35 eV along b and none under 8 eV (a zero at 0.50 eV is too damped) along c.", "Up to 8 eV, the mean ε₂ of the transitions between bands has local peaks of 61 at 1.2 eV and 5.4 at 7.3 eV. For light polarised along b, the ε₂ of the transitions between bands is already over 1 at 0.3 eV, the lowest energy that is looked at, so no onset is given. A clear window, in which it stays under 1 just above the plasmon, is looked for only where the plasmon lies under 5 eV.", "At 633 nm, depending on the polarisation, it reflects 76% along a, 81% along b and 75% along c, a contrast of 5 points by the unrounded values.", "Between 0.5 and 5 eV, a small sphere of it in water absorbs with its most prominent peak at 4.81 eV, where its cross-section for each volume is 170 μm² per μm³ and ε is −2.9 + 2.4i for the polarisation that absorbs most. The sphere's plasmon needs ε₁ near −3.5 and a small ε₂.", "From 0.78 eV to 1.06 eV the crystal is hyperbolic: ε₁ is negative for one polarisation and positive for another, and in both larger in size than ε₂. The loss matters least at 0.96 eV, where ε is 42 + 69i along a, −65 + 28i along b and 50 + 40i along c. Its lower end is set by the positive ε₁, and just beyond it ε is 33 + 34i along c. Its upper end is set by the positive ε₁, and just beyond it ε is 59 + 60i along c."]}, "run_times": {"this_property": ["r²SCAN+rVV10 single point with independent-particle optics (6 atoms, 360 k-points, 180-point k-mesh for the optics, 98 bands, k·p interpolation between the k-points): 1.7 min on 4 vCPUs (AMD EPYC)."]}}